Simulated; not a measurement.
{"formula": "YScIr2", "space_group": "Cmmm", "property": "orbital make-up of the electronic states", "method": {"name": "r²SCAN, with Löwdin's projections of the states", "program": "our DFT code", "known_error": "In our tests on 61 crystals, our DFT code and VASP agreed within 0.05 eV on a centre and 1 point on a share nine times in ten, but another choice of orbitals often changes a share by 10 to 60% of itself, and typically moves a centre by 0.1 eV, or by 0.3 for an early metal's d and 0.7 for a metal's p."}, "notes": ["Our DFT code projects the states on free atoms' orbitals, made orthogonal by Löwdin's method, and our own script averages over energy, so counts and shares are approximate.", "A shell's centre is the mean energy of the middle 80% of its filled states, over all its element's atoms, and its marks are the means around their 10% and 90% points. Its count includes its share of the bonds, so a formally empty shell has one too.", "Energies are from the Fermi level, and states are counted down to −12 eV, or −17 for Y 4d and Sc 3d. A shell may have gaps between its marks, so its centre is a mean and needn't be a level. Weight in a distant band can pull a mark far out, and the centre too.", "Densities of states are of both spins, and are converged to about 5%, except beside narrow peaks and in dips. Those at the Fermi level are averaged over about 0.1 eV, so beside a steep edge they take in its tail.", "The rest of the states lies in shells that aren't named, such as most elements' outer s, or in no orbital, as between the atoms. Most metals' empty p shells aren't projected on, so their neighbours' counts and shares take in part of that weight.", "The d shells of Y and Sc are wide enough to take in part of the neighbours' states, so their weight in the filled states and at the Fermi level can be too high.", "These states are calculated without spin–orbit coupling, which would split Ir 5d."], "caution": "The crystal's structure or ground state is in some doubt; see the notes after the results.", "structure": {"cell": {"a": 6.57, "b": 6.762, "c": 3.291}, "sites": [["Y", "2a", 0, 0, 0], ["Sc", "2b", 0.5, 0, 0], ["Ir", "4f", 0.25, 0.25, 0.5]], "relaxed_in": "r²SCAN", "starting_structure": "a calculated one from the Alexandria database"}, "values": {"filled_shells": {"Y 4d": {"electrons_per_atom": 2.3, "centre_eV": -3.18, "lower_mark_eV": -4.8, "upper_mark_eV": -1.1}, "Sc 3d": {"electrons_per_atom": 1.8, "centre_eV": -2.74, "lower_mark_eV": -4.5, "upper_mark_eV": -0.9}, "Ir 5d": {"electrons_per_atom": 8.1, "centre_eV": -2.82, "lower_mark_eV": -4.1, "upper_mark_eV": -1.6}}, "states_at_the_fermi_level_per_eV_per_atom": 0.31, "mean_states_per_eV_per_atom_in_ranges_from_the_fermi_level": {"−1.5 to 0 eV": 0.39, "−0.3 to 0 eV": 0.21, "0 to 0.3 eV": 0.35, "0 to 1.5 eV": 0.63}, "shares_at_the_fermi_level_percent": {"Ir 5d": 61, "Sc 3d": 11, "Y 4d": 9, "the rest": 19}, "states_at_the_fermi_level_per_eV_per_atom_of_its_element": {"Y 4d": 0.11, "Sc 3d": 0.13, "Ir 5d": 0.38}}, "ground_state": {"method": "r²SCAN", "program": "our DFT code", "energy_above_hull_meV_per_atom": 62, "magnetic_order": "none"}, "notes_on_the_results": {"notes": ["Within 1.5 eV of the Fermi level the density of states, per eV and atom and averaged over about 0.1 eV, is highest (0.91) at the upper end of that range. Within 1.5 eV of the Fermi level it is lowest (0.19) at −0.25 eV.", "The remaining notes are on the crystal's structure and ground state.", "Another structure of this formula, one from Alexandria in space group P4/mmm, lies 34 meV per atom below the crystal."]}, "run_times": {"this_property": ["Our DFT code, r²SCAN single point with density of states (4 atoms, 704 k-points, 3,920-point k-mesh for the density of states): 71 s on 4 vCPUs (Intel Xeon)."]}}